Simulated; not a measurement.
{"case": "Al in place of Si at the interface of Mo(110) on 4H-SiC(0001)", "method": "The results below are calculated by density functional theory, and not measured. Each follows the name of its functional. The learned potential PET-MAD relaxed 99 starting structures. From its lowest and displacements of the best, r²SCAN in our DFT code (PAW, 500 eV, Gaussian smearing of 0.1 eV) relaxed 20 to 0.02 eV/Å on a shifted 3×2 k-mesh, and gave the listed sites' values on 6×4. The slab has a dipole correction. Its two ends are held, at the distance that PET-MAD's relaxation or else the clean cell gave, unless r²SCAN's stress across it was over 0.3 GPa and so reset that. HSE06, also in our DFT code, ran on the whole cell at r²SCAN's structures. Its value is its difference from r²SCAN on 3×2, added to r²SCAN's. Taking that on 2×2 instead moves the energies and shifts that are given by up to 0.01 eV. For 2 of HSE06's sites our DFT code warned that a state with a gap or unpaired electrons might lie lower, which wasn't pursued. Band edges are the bulk crystal's in the same functional, placed in the cell by the potential at its atoms. For the lower density, only each region's lowest site, and any undistorted rival of a distorted one, were relaxed again by r²SCAN in a wider cell, with spin where they had it and values on 2×3. The meshes leave a change of under about 0.03 eV between the densities unresolved. A site has spin only where a moment is given. Nothing has spin–orbit coupling.", "check_against_measurements": "Too few measurements were found to check this method on compounds: r²SCAN missed 5 measured shifts of the barrier, all but one by hydrogen at an unknown density, by 0.06 eV (root mean square), against 0.14 eV for guessing no change. At contacts on Si and Ge the same method failed its checks of both segregation energies and shifts. No measurement tested a segregation or partition energy at a contact on a compound, which site is lowest, the barriers themselves, or any value in HSE06 or at the lower density.", "numerical_checks": "In 24 cases at contacts, r²SCAN single points in VASP came within 0.08 eV of our DFT code's for one segregation energy each and any shift, and a finer k-mesh moved those by up to 0.04 eV. A longer search found no lower site for that energy but for a form of Se in Si that only a dense sheet can take. A slab thinner by a fifth moved four dopants' energies at one contact by up to 0.07 eV from the semiconductor's interior and 0.13 eV from the metal's.", "limits": "This is one ordered interface at 0 K, with one dopant atom in each cell. It has no steps, dislocations, vacancies, clusters or second phases, which can dominate a real sample, and nothing tests whether so much of the dopant would dissolve.", "interface": "Calculated figures here are r²SCAN's, unless another method is named. Mo (bcc, space group Im-3m, with a = 3.15 Å before straining) is laid with its (110) face on 4H-SiC(0001), and its [−1 1 1] direction along the semiconductor's [0 1 −1 0]. The semiconductor has r²SCAN's own lattice, and the contact is strained to fit it, by −2.3% along that direction and −0.3% across it. That leaves it under a mean compression of 4.3 GPa, which a relaxed film lacks. That stress raises a dopant's energy inside the contact by about 0.13 eV for each 5 Å³ that it adds, and does the opposite for one that shrinks the crystal. This orientation was picked because it fits a small cell, and needn't be the one in which a real film grows. The 4H-SiC ends in a plane of 10 Si. The next plane has 12 Mo, and the one over it 12 Mo. The bonds from the semiconductor to the contact, up to 1.2 times the sum of the covalent radii, are 22 Si–Mo of 2.55 to 3.16 Å and 2 C–Mo of 2.66 Å. The slab has 23 Å of the semiconductor under 14 Å of the contact. The contact's far face is held on the strained crystal's sites, and is bare. Hydrogen closes every bond of the semiconductor's far face. A thick or doped crystal would screen the semiconductor's polarisation, but this slab doesn't, so an electron's energy falls by 0.025 eV for each Å of depth. The learned potential PET-MAD searched over where the contact begins and how the two lie, with single atoms of Mo added or removed, and r²SCAN relaxed 4 of its lowest structures. The lowest of those was taken. Short anneals with that potential then found no lower arrangement of the same atoms. The search may have missed a lower structure, and kept only abrupt ones, so any mixing or further reaction of the two crystals is left out. The structure wasn't compared with a measured one.", "definitions": "The segregation energy is that of the cell with Al on the lowest site found at the interface, less that with it on the lowest found in one side's interior, both in place of Si. It is negative where the dopant prefers the interface, which reaches from about 4.0 Å under the boundary to 4.6 Å over it. The boundary is the height at which 4H-SiC, below, meets Mo. The energies in sites count from that lowest site at the interface. Every cell is neutral and has one dopant, so in an interior too the dopants form a sheet. Its carriers can pass to the other side, 1 to 2 nm away, so that reference isn't a bulk crystal's at a set Fermi level. The shift is the doped cell's barrier for electrons less the clean cell's, from the electrostatic potential at the deep atoms of each side, so that it includes any band bending in the first 1 to 2 nm. The barrier for holes changes by as much the other way. A barrier lies between the Fermi level and a band edge of bulk 4H-SiC, and is negative where the Fermi level is in that band. It wasn't tried in place of C or Mo or as an interstitial, where it may lie lower.", "warnings": ["Inside 4H-SiC the dopant trades some charge with Mo, which lowers that reference by an amount that depends on its depth and density.", "Some of these results are doubtful; see the notes after them."], "dopant_density_in_1e14_per_cm2": 1.22, "segregation_energy_eV": {"from the interior of 4H-SiC": {"r2SCAN": -1.01, "HSE06": -1.18}}, "electron_barrier_shift_eV": {"r2SCAN": 0.45, "HSE06": 0.49}, "lowest_site_at_the_interface": {"relaxed_in": "r2SCAN", "place": "the third atomic layer of 4H-SiC", "sort": "in place of Si", "height_over_the_boundary_A": -3.7, "neighbours": "4 C at 1.97 to 2.16 Å", "replaces_atom": 144}, "barriers_eV": {"r2SCAN": {"clean": {"for electrons": 1.65, "for holes": 0.95}, "doped": {"for electrons": 2.1, "for holes": 0.5}}, "HSE06": {"clean": {"for electrons": 1.95, "for holes": 1.19}, "doped": {"for electrons": 2.44, "for holes": 0.7}}}, "at_a_lower_density_in_r2SCAN": {"dopant_density_in_1e14_per_cm2": 0.61, "segregation_energy_eV": {"from the interior of 4H-SiC": -0.75}, "electron_barrier_shift_eV": 0.23, "neighbours_at_the_interface": "4 C at 1.97 to 2.15 Å"}, "sites": [{"relaxed_in": "r2SCAN", "place": "the interior of 4H-SiC", "sort": "in place of Si", "height_over_the_boundary_A": -13.8, "neighbours": "4 C at 1.97 to 1.99 Å", "replaces_atom": 92, "counts_as_the_interface": false, "energy_eV": {"r2SCAN": 1.1}, "raises_the_upper_ends_levels_against_the_lowers_by_eV": {"r2SCAN": -1.36}}, {"relaxed_in": "r2SCAN", "place": "the interior of 4H-SiC", "sort": "in place of Si", "height_over_the_boundary_A": -11.3, "neighbours": "4 C at 1.97 to 1.99 Å", "replaces_atom": 94, "counts_as_the_interface": false, "energy_eV": {"r2SCAN": 1.01, "HSE06": 1.18}, "raises_the_upper_ends_levels_against_the_lowers_by_eV": {"r2SCAN": -1.3}}, {"relaxed_in": "r2SCAN", "place": "the fifth atomic layer of 4H-SiC", "sort": "in place of Si", "height_over_the_boundary_A": -6.3, "neighbours": "4 C at 1.97 to 2.02 Å", "replaces_atom": 166, "counts_as_the_interface": false, "energy_eV": {"r2SCAN": 0.62}, "raises_the_upper_ends_levels_against_the_lowers_by_eV": {"r2SCAN": -0.85}}, {"relaxed_in": "r2SCAN", "place": "the third atomic layer of 4H-SiC", "sort": "in place of Si", "height_over_the_boundary_A": -3.7, "neighbours": "4 C at 1.97 to 2.16 Å", "replaces_atom": 144, "counts_as_the_interface": true, "energy_eV": {"r2SCAN": 0.0, "HSE06": 0.0}, "electron_barrier_shift_eV": {"r2SCAN": 0.45, "HSE06": 0.49}}, {"relaxed_in": "r2SCAN", "place": "the third atomic layer of 4H-SiC", "sort": "in place of Si", "height_over_the_boundary_A": -3.7, "neighbours": "4 C at 1.96 to 2.14 Å", "replaces_atom": 152, "counts_as_the_interface": true, "energy_eV": {"r2SCAN": 0.3}, "electron_barrier_shift_eV": {"r2SCAN": 0.37}}, {"relaxed_in": "r2SCAN", "place": "the first atomic layer of 4H-SiC", "sort": "in place of Si", "height_over_the_boundary_A": -1.2, "neighbours": "3 C at 1.94 to 1.98 Å and 2 Mo at 2.71 to 2.86 Å", "replaces_atom": 162, "counts_as_the_interface": true, "energy_eV": {"r2SCAN": 0.32}, "electron_barrier_shift_eV": {"r2SCAN": 0.1}}, {"relaxed_in": "r2SCAN", "place": "the first atomic layer of 4H-SiC", "sort": "in place of Si", "height_over_the_boundary_A": -1.2, "neighbours": "3 C at 1.96 to 1.98 Å, 3 Mo at 2.81 to 3.11 Å and 6 Si at 3.04 to 3.10 Å", "replaces_atom": 170, "counts_as_the_interface": true, "energy_eV": {"r2SCAN": 0.18}, "electron_barrier_shift_eV": {"r2SCAN": 0.12}}], "change_in_an_electrons_potential_energy": {"about": "In r²SCAN, with the dopant on that lowest site: the median over the other atoms in slices of 4 Å, against the deep atoms of 4H-SiC.", "height_over_the_boundary_A": [-25, -22, -18, -14, -10, -6, -2, 2, 7, 10, 14], "eV": [0.0, 0.0, 0.0, 0.0, 0.0, -0.02, -0.37, -0.45, -0.45, -0.45, -0.45]}, "structures": {"about": "Cartesian positions in Å, both relaxed in r²SCAN. The doped one has the lowest site at the interface, and began from PET-MAD's relaxed structure. Atoms count from 1.", "cell": [[-1.5388, 7.9959, 0.0], [-9.2329, -5.3306, 0.0], [0.0, 0.0, 53.2807]], "boundary_z": 32.09, "held_atoms": [1, 2, 9, 10, 17, 18, 25, 26, 33, 34, 41, 42, 49, 50, 57, 58, 65, 66, 73, 74, 81, 82, 83, 84, 85, 86, 87, 88, 89, 90, 249, 250, 253, 254, 257, 258, 261, 262, 265, 266, 269, 270, 273, 274, 277, 278, 281, 282, 285, 286, 289, 290, 293, 294], "clean": ["C -7.697 -2.661 7.580", "Si -9.236 -3.549 8.171", "C -9.239 -3.551 10.056", "Si -1.546 0.891 10.691", "C -1.549 0.890 12.583", "Si -9.243 -3.553 13.210", "C -9.246 -3.554 15.096", "Si -7.708 -2.666 15.730", "C -9.236 0.004 7.580", "Si -1.542 4.447 8.171", "C -1.545 4.445 10.056", "Si -3.084 3.556 10.691", "C -3.088 3.555 12.583", "Si -1.549 4.443 13.210", "C -1.552 4.442 15.096", "Si -9.247 0.000 15.730", "C -4.619 -2.661 7.580", "Si -6.158 -3.549 8.171", "C -6.161 -3.551 10.056", "Si -7.701 -4.439 10.691", "C -7.704 -4.441 12.583", "Si -6.166 -3.553 13.210", "C -6.169 -3.554 15.096", "Si -4.630 -2.666 15.730", "C -6.158 0.004 7.580", "Si -7.697 -0.884 8.171", "C -7.700 -0.885 10.056", "Si -9.240 -1.774 10.691", "C -9.243 -1.775 12.583", "Si -7.704 -0.887 13.210", "C -7.707 -0.889 15.096", "Si -6.169 0.000 15.730", "C -7.697 2.670 7.580", "Si -9.236 1.781 8.171", "C -9.239 1.780 10.056", "Si -1.546 6.222 10.691", "C -1.549 6.220 12.583", "Si -9.243 1.778 13.210", "C -9.246 1.777 15.096", "Si -7.708 2.665 15.730", "C -3.081 0.004 7.580", "Si -4.619 -0.884 8.171", "C -4.623 -0.885 10.056", "Si -6.162 -1.774 10.691", "C -6.165 -1.775 12.583", "Si -4.627 -0.887 13.210", "C -4.630 -0.889 15.096", "Si -3.092 0.000 15.730", "C -4.619 2.670 7.580", "Si -6.158 1.781 8.171", "C -6.161 1.780 10.056", "Si -7.701 0.891 10.691", "C -7.704 0.890 12.583", "Si -6.166 1.778 13.210", "C -6.169 1.777 15.096", "Si -4.630 2.665 15.730", "C -0.003 0.004 7.580", "Si -1.542 -0.884 8.171", "C -1.545 -0.885 10.056", "Si -3.084 -1.774 10.691", "C -3.087 -1.775 12.583", "Si -1.549 -0.887 13.210", "C -1.552 -0.889 15.096", "Si -0.014 0.000 15.730", "C -1.542 2.670 7.580", "Si -3.081 1.781 8.171", "C -3.084 1.780 10.056", "Si -4.623 0.891 10.691", "C -4.626 0.890 12.583", "Si -3.088 1.778 13.210", "C -3.091 1.777 15.096", "Si -1.553 2.665 15.730", "C -3.081 5.335 7.580", "Si -4.619 4.447 8.171", "C -4.623 4.445 10.056", "Si -6.162 3.556 10.691", "C -6.165 3.555 12.583", "Si -4.627 4.443 13.210", "C -4.630 4.442 15.096", "Si -3.092 5.330 15.730", "H -7.697 -2.661 6.480", "H -9.236 0.004 6.480", "H -4.619 -2.661 6.481", "H -6.158 0.004 6.480", "H -7.697 2.670 6.480", "H -3.080 0.004 6.480", "H -4.619 2.670 6.480", "H -0.003 0.004 6.480", "H -1.542 2.670 6.480", "H -3.080 5.335 6.480", "C -7.711 -2.667 17.622", "Si -9.251 -3.556 18.250", "C -9.254 -3.557 20.135", "Si -1.561 0.885 20.770", "C -9.250 -0.002 17.622", "Si -1.556 4.440 18.249", "C -1.559 4.439 20.135", "Si -3.099 3.550 20.769", "C -4.634 -2.667 17.622", "Si -6.173 -3.556 18.250", "C -6.176 -3.557 20.135", "Si -7.716 -4.446 20.770", "C -6.172 -0.002 17.622", "Si -7.712 -0.890 18.249", "C -7.715 -0.892 20.135", "Si -9.254 -1.780 20.770", "C -7.711 2.664 17.622", "Si -9.250 1.775 18.249", "C -9.253 1.774 20.134", "Si -1.559 6.216 20.769", "C -3.095 -0.002 17.622", "Si -4.634 -0.890 18.250", "C -4.637 -0.892 20.135", "Si -6.177 -1.781 20.770", "C -4.633 2.664 17.622", "Si -6.173 1.775 18.249", "C -6.176 1.774 20.135", "Si -7.715 0.885 20.769", "C -0.017 -0.002 17.622", "Si -1.556 -0.890 18.250", "C -1.560 -0.892 20.135", "Si -3.099 -1.781 20.770", "C -1.556 2.664 17.622", "Si -3.095 1.775 18.249", "C -3.098 1.774 20.135", "Si -4.638 0.885 20.770", "C -3.095 5.329 17.622", "Si -4.634 4.440 18.249", "C -4.637 4.439 20.134", "Si -6.176 3.550 20.769", "C -1.564 0.883 22.662", "Si -9.259 -3.559 23.288", "C -9.263 -3.559 25.172", "Si -7.720 -2.673 25.801", "C -7.721 -2.675 27.681", "Si -9.258 -3.560 28.313", "C -9.263 -3.564 30.181", "Si -1.560 0.883 30.873", "C -3.102 3.549 22.661", "Si -1.564 4.438 23.287", "C -1.567 4.437 25.172", "Si -9.267 -0.008 25.813", "C -9.273 -0.010 27.709", "Si -1.568 4.435 28.364", "C -1.568 4.438 30.320", "Si -3.141 3.512 30.870", "C -7.719 -4.448 22.661", "Si -7.719 4.435 23.288", "C -7.721 4.431 25.172", "Si -4.647 -2.672 25.806", "C -4.652 -2.674 27.693", "Si -6.192 -3.564 28.325", "C -6.198 -3.562 30.205", "Si -7.749 -4.442 30.877", "C -9.257 -1.781 22.662", "Si -7.719 -0.892 23.290", "C -7.722 -0.892 25.177", "Si -6.182 0.001 25.811", "C -6.183 0.004 27.707", "Si -7.721 -0.900 28.309", "C -7.716 -0.901 30.167", "Si -9.213 -1.796 30.863", "C -1.562 6.214 22.660", "Si -9.257 1.772 23.290", "C -9.260 1.770 25.178", "Si -7.719 2.654 25.816", "C -7.722 2.649 27.718", "Si -9.276 1.768 28.329", "C -9.276 1.772 30.210", "Si -1.589 6.253 30.908", "C -6.181 -1.783 22.662", "Si -4.643 -0.894 23.288", "C -4.647 -0.894 25.172", "Si -3.104 -0.008 25.801", "C -3.105 -0.010 27.681", "Si -4.642 -0.894 28.313", "C -4.647 -0.899 30.181", "Si -6.177 -1.783 30.873", "C -7.718 0.884 22.661", "Si -6.180 1.773 23.287", "C -6.184 1.772 25.172", "Si -4.651 2.657 25.813", "C -4.656 2.655 27.709", "Si -6.185 1.770 28.364", "C -6.185 1.772 30.320", "Si -7.757 0.847 30.870", "C -3.103 -1.782 22.661", "Si -3.102 7.100 23.288", "C -3.105 7.096 25.172", "Si -0.030 -0.007 25.806", "C -0.036 -0.009 27.693", "Si -1.575 -0.899 28.325", "C -1.582 -0.897 30.205", "Si -3.133 -1.777 30.877", "C -4.641 0.884 22.662", "Si -3.103 1.773 23.290", "C -3.106 1.774 25.177", "Si -1.566 2.666 25.811", "C -1.567 2.669 27.707", "Si -3.105 1.765 28.309", "C -3.099 1.764 30.167", "Si -4.596 0.870 30.863", "C -6.178 3.549 22.660", "Si -4.640 4.437 23.290", "C -4.643 4.435 25.178", "Si -3.103 5.319 25.816", "C -3.106 5.314 27.718", "Si -4.659 4.434 28.329", "C -4.659 4.437 30.210", "Si -6.206 3.588 30.908", "Mo -1.473 4.428 33.018", "Mo -1.602 2.906 35.530", "Mo -1.743 1.329 37.760", "Mo -3.778 3.109 33.326", "Mo -3.942 1.534 35.500", "Mo -4.042 -0.011 37.757", "Mo -1.742 1.329 33.383", "Mo -1.859 -0.240 35.517", "Mo -3.527 6.211 37.760", "Mo -10.429 2.262 33.282", "Mo -1.353 5.985 35.481", "Mo -1.485 4.436 37.748", "Mo -6.089 1.762 33.018", "Mo -6.219 0.240 35.530", "Mo -6.360 -1.336 37.760", "Mo -4.055 0.002 33.299", "Mo -4.163 -1.574 35.537", "Mo -5.831 4.874 37.748", "Mo -3.521 6.271 33.286", "Mo -3.633 4.669 35.456", "Mo -3.793 3.099 37.756", "Mo -8.395 0.443 33.326", "Mo -8.558 -1.131 35.500", "Mo -8.658 -2.676 37.757", "Mo -6.358 -1.336 33.383", "Mo -6.475 -2.906 35.517", "Mo -8.143 3.546 37.760", "Mo -5.970 3.320 35.481", "Mo -6.101 1.771 37.748", "Mo -8.672 -2.663 33.299", "Mo -8.780 -4.239 35.537", "Mo -10.447 2.209 37.748", "Mo -8.138 3.605 33.286", "Mo -8.249 2.004 35.456", "Mo -8.410 0.434 37.756", "Mo -5.813 4.927 33.282", "Mo -1.866 -0.235 40.011", "Mo -3.538 6.211 42.269", "Mo -3.669 4.653 44.526", "Mo -3.797 3.098 46.781", "Mo -4.178 -1.560 40.018", "Mo -5.845 4.876 42.271", "Mo -5.977 3.320 44.526", "Mo -6.105 1.765 46.781", "Mo -3.663 4.655 40.007", "Mo -3.794 3.100 42.270", "Mo -3.925 1.543 44.526", "Mo -4.054 -0.012 46.781", "Mo -1.611 2.878 40.013", "Mo -1.744 1.324 42.272", "Mo -1.874 -0.234 44.526", "Mo -3.541 6.207 46.781", "Mo -6.482 -2.900 40.011", "Mo -8.154 3.546 42.269", "Mo -8.285 1.987 44.526", "Mo -8.414 0.432 46.781", "Mo -5.971 3.323 40.016", "Mo -6.103 1.769 42.268", "Mo -6.234 0.210 44.526", "Mo -6.362 -1.344 46.781", "Mo -3.922 1.549 40.010", "Mo -4.051 -0.012 42.269", "Mo -4.182 -1.566 44.526", "Mo -5.849 4.875 46.781", "Mo -8.795 -4.226 40.018", "Mo -10.461 2.210 42.271", "Mo -1.361 5.985 44.526", "Mo -1.489 4.431 46.781", "Mo -8.280 1.990 40.007", "Mo -8.410 0.434 42.270", "Mo -8.542 -1.122 44.526", "Mo -8.670 -2.677 46.781", "Mo -6.227 0.213 40.013", "Mo -6.360 -1.341 42.272", "Mo -6.490 -2.899 44.526", "Mo -8.157 3.542 46.781", "Mo -1.354 5.988 40.016", "Mo -1.487 4.435 42.268", "Mo -1.617 2.876 44.526", "Mo -1.745 1.321 46.781", "Mo -8.539 -1.116 40.010", "Mo -8.667 -2.677 42.269", "Mo -8.798 -4.232 44.526", "Mo -10.465 2.209 46.781"], "doped": ["C -7.697 -2.661 7.580", "Si -9.236 -3.549 8.171", "C -9.239 -3.551 10.056", "Si -1.545 0.891 10.691", "C -1.547 0.889 12.583", "Si -9.242 -3.553 13.211", "C -9.244 -3.555 15.096", "Si -7.706 -2.667 15.730", "C -9.236 0.004 7.580", "Si -1.542 4.447 8.171", "C -1.544 4.445 10.056", "Si -3.084 3.556 10.691", "C -3.086 3.554 12.583", "Si -1.548 4.442 13.211", "C -1.550 4.441 15.096", "Si -9.245 -0.002 15.730", "C -4.619 -2.661 7.581", "Si -6.158 -3.549 8.171", "C -6.161 -3.551 10.056", "Si -7.700 -4.440 10.691", "C -7.703 -4.442 12.583", "Si -6.164 -3.553 13.210", "C -6.167 -3.555 15.096", "Si -4.628 -2.667 15.730", "C -6.158 0.004 7.581", "Si -7.697 -0.884 8.171", "C -7.700 -0.886 10.056", "Si -9.239 -1.775 10.691", "C -9.242 -1.776 12.583", "Si -7.703 -0.888 13.210", "C -7.705 -0.890 15.096", "Si -6.167 -0.002 15.730", "C -7.697 2.670 7.580", "Si -9.236 1.781 8.171", "C -9.239 1.779 10.056", "Si -1.545 6.221 10.691", "C -1.547 6.220 12.583", "Si -9.242 1.777 13.211", "C -9.244 1.776 15.096", "Si -7.706 2.664 15.730", "C -3.081 0.005 7.581", "Si -4.619 -0.884 8.171", "C -4.622 -0.886 10.056", "Si -6.161 -1.775 10.691", "C -6.164 -1.776 12.583", "Si -4.625 -0.888 13.211", "C -4.628 -0.890 15.096", "Si -3.089 -0.002 15.731", "C -4.619 2.670 7.581", "Si -6.158 1.781 8.171", "C -6.161 1.779 10.056", "Si -7.700 0.891 10.691", "C -7.703 0.889 12.583", "Si -6.164 1.777 13.211", "C -6.167 1.775 15.096", "Si -4.628 2.664 15.730", "C -0.003 0.004 7.580", "Si -1.542 -0.884 8.171", "C -1.544 -0.886 10.056", "Si -3.084 -1.775 10.691", "C -3.086 -1.776 12.583", "Si -1.548 -0.888 13.211", "C -1.550 -0.890 15.096", "Si -0.012 -0.002 15.731", "C -1.542 2.670 7.581", "Si -3.081 1.781 8.171", "C -3.083 1.779 10.056", "Si -4.623 0.891 10.691", "C -4.625 0.889 12.583", "Si -3.087 1.777 13.211", "C -3.089 1.776 15.096", "Si -1.551 2.664 15.731", "C -3.081 5.335 7.581", "Si -4.619 4.447 8.171", "C -4.622 4.445 10.056", "Si -6.161 3.556 10.691", "C -6.164 3.554 12.583", "Si -4.625 4.442 13.211", "C -4.628 4.441 15.096", "Si -3.089 5.329 15.731", "H -7.697 -2.661 6.480", "H -9.236 0.004 6.480", "H -4.619 -2.661 6.481", "H -6.158 0.004 6.481", "H -7.697 2.670 6.480", "H -3.080 0.004 6.481", "H -4.619 2.670 6.481", "H -0.003 0.004 6.480", "H -1.542 2.670 6.481", "H -3.080 5.335 6.481", "C -7.708 -2.669 17.622", "Si -9.247 -3.557 18.250", "C -9.250 -3.558 20.135", "Si -1.556 0.883 20.770", "C -9.247 -0.003 17.622", "Si -1.553 4.439 18.250", "C -1.555 4.437 20.135", "Si -3.094 3.549 20.771", "C -4.630 -2.669 17.622", "Si -6.169 -3.557 18.249", "C -6.171 -3.559 20.134", "Si -7.711 -4.448 20.768", "C -6.169 -0.003 17.622", "Si -7.709 -0.892 18.250", "C -7.711 -0.894 20.135", "Si -9.250 -1.781 20.771", "C -7.708 2.662 17.622", "Si -9.247 1.773 18.249", "C -9.249 1.771 20.134", "Si -1.555 6.213 20.771", "C -3.092 -0.003 17.622", "Si -4.631 -0.892 18.250", "C -4.633 -0.894 20.135", "Si -6.172 -1.783 20.769", "C -4.630 2.662 17.622", "Si -6.170 1.773 18.249", "C -6.172 1.772 20.134", "Si -7.711 0.883 20.769", "C -0.014 -0.003 17.622", "Si -1.553 -0.892 18.250", "C -1.555 -0.894 20.136", "Si -3.094 -1.782 20.770", "C -1.553 2.662 17.622", "Si -3.092 1.774 18.250", "C -3.094 1.772 20.135", "Si -4.633 0.883 20.769", "C -3.092 5.327 17.622", "Si -4.631 4.439 18.250", "C -4.632 4.437 20.135", "Si -6.172 3.548 20.768", "C -1.559 0.882 22.661", "Si -9.252 -3.561 23.287", "C -9.253 -3.563 25.168", "Si -7.715 -2.675 25.796", "C -7.718 -2.677 27.683", "Si -9.261 -3.574 28.289", "C -9.253 -3.568 30.175", "Si -1.545 0.882 30.857", "C -3.095 3.549 22.663", "Si -1.558 4.437 23.299", "C -1.560 4.436 25.186", "Si -9.250 -0.007 25.824", "C -9.190 0.021 27.693", "Al -1.557 4.432 28.371", "C -1.552 4.439 30.531", "Si -3.148 3.505 30.875", "C -7.713 -4.450 22.658", "Si -7.713 4.432 23.285", "C -7.714 4.429 25.172", "Si -4.641 -2.675 25.803", "C -4.663 -2.674 27.698", "Si -6.191 -3.560 28.313", "C -6.190 -3.563 30.208", "Si -7.741 -4.443 30.863", "C -9.252 -1.782 22.664", "Si -7.712 -0.895 23.289", "C -7.710 -0.895 25.174", "Si -6.173 -0.003 25.808", "C -6.158 0.003 27.712", "Si -7.708 -0.893 28.292", "C -7.699 -0.902 30.172", "Si -9.182 -1.811 30.865", "C -1.556 6.212 22.663", "Si -9.250 1.770 23.289", "C -9.250 1.769 25.174", "Si -7.712 2.654 25.811", "C -7.705 2.662 27.721", "Si -9.251 1.755 28.306", "C -9.259 1.772 30.208", "Si -1.571 6.272 30.905", "C -6.174 -1.785 22.661", "Si -4.636 -0.896 23.287", "C -4.638 -0.897 25.173", "Si -3.096 -0.008 25.801", "C -3.106 -0.008 27.687", "Si -4.627 -0.896 28.302", "C -4.633 -0.898 30.184", "Si -6.158 -1.785 30.864", "C -7.712 0.882 22.660", "Si -6.174 1.770 23.286", "C -6.176 1.770 25.175", "Si -4.641 2.658 25.809", "C -4.646 2.660 27.715", "Si -6.171 1.773 28.344", "C -6.173 1.772 30.333", "Si -7.745 0.846 30.859", "C -3.097 -1.784 22.662", "Si -3.096 7.100 23.288", "C -3.098 7.097 25.171", "Si -0.020 -0.012 25.802", "C -0.015 -0.028 27.695", "Si -1.573 -0.907 28.303", "C -1.569 -0.898 30.207", "Si -3.120 -1.774 30.866", "C -4.636 0.882 22.661", "Si -3.098 1.772 23.289", "C -3.102 1.771 25.174", "Si -1.558 2.655 25.820", "C -1.558 2.588 27.687", "Si -3.087 1.762 28.291", "C -3.087 1.764 30.173", "Si -4.586 0.869 30.855", "C -6.173 3.546 22.660", "Si -4.635 4.435 23.290", "C -4.640 4.433 25.176", "Si -3.103 5.322 25.827", "C -3.166 5.349 27.702", "Si -4.656 4.448 28.309", "C -4.654 4.440 30.214", "Si -6.198 3.586 30.894", "Mo -1.495 4.417 32.926", "Mo -1.616 2.894 35.543", "Mo -1.754 1.327 37.758", "Mo -3.788 3.107 33.335", "Mo -3.956 1.529 35.497", "Mo -4.053 -0.015 37.756", "Mo -1.758 1.331 33.377", "Mo -1.871 -0.246 35.515", "Mo -3.537 6.209 37.760", "Mo -10.448 2.268 33.283", "Mo -1.367 5.983 35.481", "Mo -1.496 4.430 37.748", "Mo -6.105 1.760 32.998", "Mo -6.233 0.232 35.528", "Mo -6.371 -1.340 37.758", "Mo -4.068 -0.005 33.299", "Mo -4.176 -1.577 35.532", "Mo -5.840 4.870 37.747", "Mo -3.543 6.273 33.287", "Mo -3.640 4.666 35.455", "Mo -3.805 3.095 37.756", "Mo -8.404 0.447 33.325", "Mo -8.577 -1.132 35.498", "Mo -8.667 -2.681 37.756", "Mo -6.382 -1.336 33.377", "Mo -6.486 -2.909 35.514", "Mo -8.153 3.543 37.760", "Mo -5.984 3.317 35.478", "Mo -6.112 1.766 37.747", "Mo -8.684 -2.671 33.303", "Mo -8.792 -4.242 35.535", "Mo -10.456 2.203 37.747", "Mo -8.150 3.603 33.280", "Mo -8.261 1.999 35.449", "Mo -8.420 0.430 37.755", "Mo -5.826 4.924 33.281", "Mo -1.872 -0.239 40.012", "Mo -3.541 6.211 42.269", "Mo -3.669 4.653 44.526", "Mo -3.797 3.098 46.781", "Mo -4.186 -1.562 40.017", "Mo -5.848 4.874 42.272", "Mo -5.977 3.320 44.526", "Mo -6.105 1.765 46.781", "Mo -3.671 4.652 40.007", "Mo -3.797 3.099 42.270", "Mo -3.925 1.543 44.526", "Mo -4.054 -0.012 46.781", "Mo -1.617 2.875 40.012", "Mo -1.748 1.323 42.272", "Mo -1.874 -0.234 44.526", "Mo -3.541 6.207 46.781", "Mo -6.489 -2.903 40.012", "Mo -8.157 3.545 42.269", "Mo -8.285 1.987 44.526", "Mo -8.414 0.433 46.781", "Mo -5.978 3.320 40.016", "Mo -6.107 1.768 42.269", "Mo -6.234 0.210 44.526", "Mo -6.362 -1.344 46.781", "Mo -3.930 1.546 40.010", "Mo -4.054 -0.013 42.269", "Mo -4.182 -1.566 44.526", "Mo -5.849 4.875 46.781", "Mo -8.802 -4.228 40.018", "Mo -10.464 2.209 42.272", "Mo -1.361 5.985 44.526", "Mo -1.489 4.431 46.781", "Mo -8.287 1.987 40.007", "Mo -8.414 0.433 42.270", "Mo -8.542 -1.122 44.526", "Mo -8.670 -2.677 46.781", "Mo -6.234 0.210 40.012", "Mo -6.364 -1.342 42.272", "Mo -6.490 -2.899 44.526", "Mo -8.157 3.542 46.781", "Mo -1.361 5.985 40.014", "Mo -1.490 4.433 42.270", "Mo -1.617 2.876 44.526", "Mo -1.745 1.321 46.781", "Mo -8.546 -1.118 40.010", "Mo -8.670 -2.679 42.269", "Mo -8.798 -4.232 44.526", "Mo -10.465 2.209 46.781"]}, "notes_on_the_results": {"warnings": ["The clean cell has a built-in field, so its band edges are followed to the boundary, and in r²SCAN its barriers change by 0.02 eV for each Å by which that is placed differently.", "In r²SCAN a site about halfway to the interior of 4H-SiC differs from the like site there by −0.39 eV, so that reference depends on its depth or its neighbours.", "In r²SCAN the segregation energy from 4H-SiC changes by +0.26 eV at the lower density, so the main value isn't a lone dopant's."]}, "run_times": ["r²SCAN relaxation in our DFT code, 24 runs (294 atoms): 379 to 1,410 s each on 16 vCPUs (AMD EPYC, Intel Xeon).", "search of the dopant's sites with the learned potential PET-MAD (294 atoms): 493 s on 16 vCPUs (Intel Xeon).", "r²SCAN single point in our DFT code, 15 runs (294 to 588 atoms): 427 to 1,089 s each on 32 vCPUs (AMD EPYC).", "HSE06 single point in our DFT code, 4 runs (294 atoms): 458 to 658 s each on 60 vCPUs (AMD EPYC, Intel Xeon).", "r²SCAN single point in our DFT code, 6 runs (294 atoms): 265 to 418 s each on 16 vCPUs (AMD EPYC).", "HSE06 single point in our DFT code, 2 runs (294 atoms): 381 to 476 s each on 32 vCPUs (AMD EPYC).", "run in our DFT code that needed a larger machine (294 atoms): 667 s on 60 vCPUs (Intel Xeon).", "run in our DFT code that needed a larger machine, 2 runs (294 to 588 atoms): 214 to 539 s each on 32 vCPUs (AMD EPYC).", "r²SCAN relaxation in our DFT code, 5 runs (588 atoms): 310 to 1,594 s each on 60 vCPUs (Intel Xeon).", "r²SCAN single point in our DFT code (588 atoms): 215 s on 60 vCPUs (Intel Xeon).", "r²SCAN band edges of a bulk crystal in our DFT code, 2 runs (8 atoms): 7 s each on 16 vCPUs (AMD EPYC).", "HSE06 band edges of a bulk crystal in our DFT code (8 atoms): 13 s on 16 vCPUs (AMD EPYC)."]}